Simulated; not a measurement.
{"formula": "Rh2AgSn2", "space_group": "P4/mbm", "property": "plasma frequency and Fermi velocity", "method": {"name": "r²SCAN", "program": "The DFT code and BoltzTraP2 26.3.1", "known_error": "In our tests on 28 metals, its plasma frequencies missed the measured ones by 13% in the median and were mostly too high, most of all in the magnets Fe and FeSn, at 1.7 and 2.6 times the measured."}, "notes": ["BoltzTraP2 interpolated the bands from 308 irreducible k-points. The sums over the Fermi surface are at 300 K, without spin–orbit coupling. The plasma frequency is Drude's, unscreened. All electrons are taken to have one mean free path λ, which isn't calculated. Correlations that make electrons heavier are left out."], "values": {"plasma_frequency_eV": 4.2, "rms_fermi_velocity_1e5_m_per_s": 6.15, "resistivity_times_mean_free_path_1e-16_ohm_m2": 20.3, "lowest_plasma_frequency_eV": 4.17, "highest_plasma_frequency_eV": 4.22, "resistivity_times_mean_free_path_along_best_axis_1e-16_ohm_m2": 19.1, "resistivity_times_mean_free_path_along_worst_axis_1e-16_ohm_m2": 20.9}, "structure": {"cell": {"a": 7.568, "c": 3.081}, "sites": [["Rh", "4g", 0.1402, 0.6402, 0], ["Ag", "2a", 0, 0, 0], ["Sn", "4h", 0.3428, 0.8428, 0.5]], "relaxed_in": "r²SCAN", "starting_structure": "a calculated one from the Alexandria database"}, "ground_state": {"method": "r²SCAN", "program": "dft", "energy_above_hull_meV_per_atom": 67, "magnetic_order": "none"}, "notes_on_the_results": {"notes": ["The plasma frequency is 4.22 eV in the ab plane and 4.17 along c, with a root mean square of 4.20. On their own k-mesh, these sums have 0.32 states per eV and atom at the Fermi level.", "The resistivity times λ is 20.9 × 10⁻¹⁶ Ω m² in the ab plane and 19.1 along c, with a harmonic mean of 20.3."]}, "run_times": {"this_property": ["r²SCAN single point with band energies (10 atoms, 252 k-points, bands at 54 k-points): 21 s on 4 vCPUs (AMD EPYC).", "r²SCAN single point with band energies, 4 runs (10 atoms, 252 k-points): from 7 s (bands at 128 k-points) to 19 s (bands at 320 k-points) on 16 vCPUs, summing to 54 s.", "BoltzTraP2, band interpolation and Boltzmann transport, 3 runs (10 atoms, 5 bands): from 6 s (54 irreducible k-points) to 9 s (308 irreducible k-points) on 4 vCPUs (AMD EPYC), summing to 21 s.", "Together these used 17 vCPU-minutes."]}}